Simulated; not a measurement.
{"formula": "Y3Pd3Ga2", "space_group": "Cmcm", "property": "relaxed structure and formation energy", "method": {"name": "r²SCAN", "program": "dft", "known_error": "On alloys and other crystals with few anions or none in our tests, it missed measured formation enthalpies by 0.05 eV per atom and volumes by 1.5% on average. Its competing phases and elements may have used any of our builds. Put on one zero, their energies agreed within 0.13 meV per atom in nine of ten, but about one magnetic run in fifty ended in another state."}, "notes": ["A learned potential took the relaxation's first steps, and DFT finished it. No distortion of lower symmetry was looked for, except any that an order of spins or orbitals brings, so the crystal may be unstable against one.", "The hull is built from a list of measured and predicted phases of these elements, in the same method. Most of those were relaxed by a learned potential and then loosely by DFT, which in a few left the potential's cell as it was.", "In our tests the cohesive energies of 22 transition metals missed by 0.4 eV per atom on average, and a compound carries its elements' errors in proportion.", "The states at the Fermi level are averaged over about 0.1 eV.", "A label such as Y1 counts that element's sites, in the structure's order.", "The formation energy is relative to hcp Y (ferromagnetic in r²SCAN, unlike the real metal; the moments lower that metal by about 40 meV per Y atom), fcc Pd (ferromagnetic in r²SCAN, unlike the real metal; the moments lower that metal by about 10 meV per Pd atom) and α-Ga.", "Our list of phases has no other structure of this formula, so none was compared."], "structure": {"cell": {"a": 4.374, "b": 10.459, "c": 14.379}, "sites": [["Y", "4c", 0, 0.1324, 0.25], ["Y", "8f", 0, 0.4183, 0.105], ["Pd", "4c", 0, 0.8458, 0.25], ["Pd", "8f", 0, 0.12, 0.0428], ["Ga", "8f", 0, 0.2866, 0.5984]], "relaxed_in": "r²SCAN", "before_relaxation": {"source": "a calculated one from the Alexandria database", "space_group": "Cmcm", "cell": {"a": 4.368, "b": 10.559, "c": 14.491}, "sites": [["Y", "4c", 0, 0.1364, 0.25], ["Y", "8f", 0, 0.421, 0.1056], ["Pd", "4c", 0, 0.8504, 0.25], ["Pd", "8f", 0, 0.1178, 0.0441], ["Ga", "8f", 0, 0.2834, 0.5978]]}}, "values": {"formation_energy_eV_per_atom": -0.881, "energy_above_hull_meV_per_atom": 57, "cohesive_energy_eV_per_atom": 4.67, "band_gap_eV": 0.0, "states_at_fermi_level_per_eV_per_atom": 0.73, "unenhanced_sommerfeld_coefficient_mJ_per_K2_per_mol_of_atoms": 1.73, "density_g_per_cm3": 7.33, "volume_Å3_per_atom": 20.56, "magnetic_order": "none", "dimensions_of_bonding": 3, "is_polar": false, "nearest_neighbours_Å": {"Pd–Ga": 2.53, "Y–Pd": 2.98, "Y–Ga": 3.06}, "neighbours": {"Y1": "5 Pd (2 at 2.98, 1 at 3.00 and 2 at 3.12 Å), 4 Ga at 3.20 Å and 6 Y (2 at 3.65 and 4 at 3.76 Å)", "Y2": "4 Ga (2 at 3.06, 1 at 3.09 and 1 at 3.23 Å), 7 Pd at 3.08 to 3.25 Å and 4 Y (1 at 3.47, 1 at 3.65 and 2 at 3.76 Å)", "Pd1": "2 Ga at 2.58 Å (115° apart) and 7 Y (1 at 3.00 and 6 at 3.12 Å)", "Pd2": "3 Ga (2 at 2.53 and 1 at 2.68 Å), 1 Pd at 2.80 Å and 6 Y at 2.98 to 3.25 Å", "Ga": "4 Pd (2 at 2.53, 1 at 2.58 and 1 at 2.68 Å) and 6 Y at 3.06 to 3.23 Å"}, "shortest_distances_of_other_pairs_Å": {"Ga–Ga": 3.66}, "lowest_mixture_of_other_formulas": [{"formula": "YPdGa", "space_group": "Pnma", "share_of_atoms": 0.75, "formation_energy_eV_per_atom": -0.944, "structure_is_from": "the Materials Project"}, {"formula": "YPd", "space_group": "Cmcm", "share_of_atoms": 0.25, "formation_energy_eV_per_atom": -0.921, "structure_is_from": "the Materials Project"}], "energy_above_that_mixture_meV_per_atom": 57}, "notes_on_the_results": {"notes": ["No lower state came from starting with parallel or opposed spins."]}, "run_times": {"relaxation_and_ground_state": ["The learned potential PET-MAD, first guess at the structure, which DFT may not use (16 atoms): 12 s on 4 vCPUs (AMD EPYC).", "r²SCAN single point, 2 runs (16 atoms): 16 s (120 k-points, light settings) and 29 s (30 k-points, spin-polarised) on 4 vCPUs (Intel Xeon).", "r²SCAN single point, 9 runs: from 9 s (16 atoms, 288 k-points) to 41 s (32 atoms, 60 k-points, spin-polarised, light settings) on 16 vCPUs, summing to 3.3 min.", "r²SCAN relaxation (16 atoms, 180 k-points, 7 steps): 16 s on 16 vCPUs (AMD EPYC).", "r²SCAN single point with band energies (16 atoms, 180 k-points, bands at 147 k-points): 24 s on 16 vCPUs (Intel Xeon).", "Together these used 67 vCPU-minutes."]}}